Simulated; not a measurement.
{"title": "On Ir(111) with an adatom, one Ir atom takes 3 acac", "sort": "ligands on a metal's adatom", "process": "A model of a step in thermal atomic layer etching. Materials and reagents are varied systematically, so this pair needn't be a known or workable etch.", "surface": "Ir(111) with an adatom. The reacting atom is the added Ir. It starts with 3 Ir as neighbours.", "notation": "Each energy is that of its equation's right side less the left, so it's negative where energy is released. What isn't in square brackets is a gas. acac is acetylacetonate.", "series": [{"series": "On metals with an adatom, a metal atom takes 3 acac", "what_changes": "the surface", "here": "Ir(111) with an adatom"}, {"series": "On a face-centred cubic metal's (111) face with an adatom, a metal atom takes 3 acac", "what_changes": "the metal", "here": "Ir"}, {"series": "On Ir(111) with an adatom, one Ir atom takes 3 of an anionic ligand", "what_changes": "the ligand", "here": "acac"}, {"series": "On Ir(111) with an adatom, one Ir atom takes one acac after another", "what_changes": "their number", "here": 3}], "method": {"slab": "The slab was cut from the crystal at r²SCAN+rVV10's lattice, with 3 atomic layers, of which the lowest is held at the bulk's places. One further atom sits where the crystal would go on. For this record DFT relaxed all but the 25 held atoms of the slab's 76 (Ir₇₆), in a periodic cell of 13.55 by 13.55 Å at 60° (1.59 nm²) that is 25 Å high.", "dft": "Plane-wave PAW DFT in our DFT code, with a cutoff of 570 eV (around which the plane waves fade out), a 3×3 mesh of k-points centred on Γ, Gaussian smearing of 0.1 eV and a dipole correction. Each gas is one molecule in a box, at the same cutoff. Structures were converged on r²SCAN+rVV10's own forces, to 0.03 eV/Å unless a doubt says otherwise, by our optimiser, in which a learned potential only chooses the next point. Each energy is then a single point with a search for lower electronic states, magnetic ones included. The values in rev-vdW-DF2 and RPBE are such single points on r²SCAN+rVV10's structures, and not those methods' own minima or saddles. RPBE has no dispersion term, so can put a state that dispersion binds, as it does a large adsorbed molecule, far too high.", "search": "Each changed surface was searched with the potential PET-MAD-S 1.6, learned from r²SCAN without spin, with D3(BJ) added, in 144 to 336 relaxations from random starts, short hot dynamics and ligands placed anew. The lowest forms were then annealed and ranked again by a second learned potential, for further starts. Only forms in which every ligand is whole and bonded to the reacting atom, and no other metal atom has moved by over 1.6 Å, were counted. Each ligand also had to be no more than 0.3 Å further from the adatom than from the terrace. More starts were then made from these states' forms and their relatives' (with other ligands, or more or fewer, on this slab or a like one), and most were first relaxed and ranked with a second learned potential. Such a start led DFT to the given form of [the surface with 2 acac on its Ir atom]. This record's counts and times leave out that ranking, and the starts that weren't kept. Molecules' shapes and spins were searched with the learned potential OrbMol-v2. DFT relaxed the lowest one or few of each, and its own lowest is given. A lower form may exist.", "crystal": "The bulk crystal is Ir in the space group Fm-3m, relaxed in r²SCAN+rVV10, with a 21×21×21 mesh of k-points."}, "known_errors": ["This sort of step hasn't been checked against measurements on surfaces.", "A search with twice the effort and another seed led DFT to a form of one of the changed surfaces over 0.1 eV lower in 11 of 46 repeated cases (by up to 1.33 eV). Those repeats were made without any deeper search. On halides, slabs with 1.5 to 2.1 times the atoms changed 12 cases' energies by 0.076 eV on average (2.1% of their mean size), and by at most 0.22. VASP, on the same structures and where it found the same total moments, changed 26 cases' energies by 0.035 eV on average (1.3% of their mean size), and by at most 0.18. A finer k-mesh changed 24 cases' energies by 0.007 eV on average (0.2% of their mean size), and by at most 0.08.", "Molecules and crystals passed our check of the changes between like cases, against measured or tabulated enthalpies, which include the vibrations that these energies lack. r²SCAN+rVV10's mean errors, with their shares of the enthalpies' mean size, were 0.17 eV (5%) for 19 sublimations of halides, 0.10 eV (9%) for 13 gaseous dimers and adducts, 0.31 eV (33%) for 9 gas reactions that each exchange two to four F for Cl (half of it from InF₃ alone) and 0.33 eV (35%) for 4 reactions that form gaseous acetylacetonates. In the first two groups its values mostly lie above the enthalpies. On r²SCAN+rVV10's structures the four shares were 4, 8, 50 and 52% in HSE06-D3(BJ); 11, 10, 39 and 46% in rev-vdW-DF2; 43, 42, 41 and 53% in RPBE; 4, 5, 35 and 24% in ωB97M-V.", "Energies are electronic ones, extrapolated to no smearing, with no zero-point, thermal or entropy terms and no spin–orbit coupling. They hold for this slab and coverage, and the slab's size wasn't varied for this case.", "These are differences between minima. No barrier was calculated, nor any decomposition of the ligands, and each gas is the one written molecule, though some would condense or form larger ones."], "values": [{"quantity": "energy to take up the last ligand from its acid", "definition": "[the surface with 2 acac on its Ir atom] + Hacac → [the surface with 3 acac on its Ir atom] + 0.5 H₂", "eV": {"r²SCAN+rVV10": -1.13, "rev-vdW-DF2": -0.75, "RPBE": 1.8}, "agreement": "The 2 methods with dispersion agree on the sign, and span 0.38 eV, or 34% of r²SCAN+rVV10's value. RPBE, without dispersion, has the opposite sign to r²SCAN+rVV10."}, {"quantity": "energy for the atom to leave with its ligands", "definition": "[the surface with 3 acac on its Ir atom] → [the surface without its Ir atom] + Ir(acac)₃", "eV": {"r²SCAN+rVV10": 3.91, "rev-vdW-DF2": 3.03, "RPBE": -1.78}, "agreement": "The 2 methods with dispersion agree on the sign, and span 0.88 eV, or 23% of r²SCAN+rVV10's value. RPBE, without dispersion, has the opposite sign to r²SCAN+rVV10."}, {"quantity": "energy of the whole removal from this site", "definition": "[the starting surface] + 3 Hacac → [the surface without its Ir atom] + Ir(acac)₃ + 1.5 H₂", "eV": {"r²SCAN+rVV10": -0.87, "rev-vdW-DF2": -0.61, "RPBE": 0.08}, "agreement": "The 2 methods with dispersion agree on the sign, and span 0.26 eV, or 30% of r²SCAN+rVV10's value. RPBE, without dispersion, has the opposite sign to r²SCAN+rVV10."}, {"quantity": "energy of the whole removal from the bulk crystal", "definition": "[one Ir atom's share of the bulk crystal] + 3 Hacac → Ir(acac)₃ + 1.5 H₂", "eV": {"r²SCAN+rVV10": 1.27, "rev-vdW-DF2": 1.38, "RPBE": 1.87}, "agreement": "The 2 methods with dispersion agree on the sign, and span 0.11 eV, or 9% of r²SCAN+rVV10's value. RPBE, without dispersion, has the same sign as r²SCAN+rVV10."}], "notes": ["In the search for the surface with 3 acac on its Ir atom, the learned potential met a form 0.18 eV below its own lowest, in which a ligand was no longer bonded to the reacting atom, and which DFT didn't calculate. That form was passed over, so the state may be metastable.", "In rev-vdW-DF2 the atoms' moments differ much from r²SCAN+rVV10's in the starting surface.", "In RPBE the atoms' moments differ much from r²SCAN+rVV10's in the starting surface."], "states": {"about": "All of these are r²SCAN+rVV10's, unless a key names another method. An atom's number is its place in the cell, and a bonded neighbour is any atom within about 1.3 times the sum of the covalent radii. Atoms' moments are Hirshfeld's. Where a molecule has no bound empty level, its LUMO is a state of its box. A d band's centre is taken from 10 eV below the Fermi level to 5 eV above. The dipole is the whole cell's, and is positive where its positive end is on top. Numbers differ from state to state. Positions are those of the reacting atom, its ligands and their bonded neighbours, or of the atoms around a vacancy, with the vacuum along +z.", "each": [{"state": "the starting surface", "formula": "Ir₇₆", "bonded_neighbours_Å": {"Ir76": "Ir64 2.47, Ir63 2.47, Ir68 2.47"}, "bonds_that_tie_it_to_the_surface_Å": {"Ir76": [2.47, 2.47, 2.47]}, "bader_charges_e": {"Ir76": -0.07}, "moments_muB": {"cell": 1.5, "Ir76": 0.87}, "work_function_eV": 5.13, "d_band_centres_from_the_fermi_level_eV": {"Ir76": -1.83}, "dipole_e_Å": 0.3, "positions_Å": "Ir63 8.08 4.66 10.39; Ir64 10.90 4.66 10.39; Ir68 9.49 7.10 10.39; Ir76 9.49 5.48 12.26"}, {"state": "the surface with 2 acac on its Ir atom", "formula": "Ir₇₆C₁₀H₁₄O₄", "other_starts_relaxed_by_dft_lie_higher_by_eV": [0.15, 0.18, 0.19, 0.38], "bonded_neighbours_Å": {"Ir76": "O97 2.01, O91 2.02, O77 2.03, Ir63 2.48, Ir64 2.59"}, "bonds_that_tie_it_to_the_surface_Å": {"Ir76": [2.48, 2.59]}, "ligands'_bonds_to_metal_atoms_Å": ["acac: O77–Ir59 2.09, O77–Ir76 2.03, C78–Ir58 2.16, C80–Ir54 2.09, O83–Ir55 2.12", "acac: O91–Ir68 2.30, O91–Ir76 2.02, O97–Ir76 2.01"], "rise_from_its_starting_place_Å": 0.22, "bader_charges_e": {"Ir76": 0.76, "O77": -0.99, "O83": -1.14, "O91": -1.14, "O97": -1.14, "sum over the ligands": -1.29}, "work_function_eV": 3.74, "d_band_centres_from_the_fermi_level_eV": {"Ir76": -1.79}, "dipole_e_Å": 1.53}, {"state": "the surface with 3 acac on its Ir atom", "formula": "Ir₇₆C₁₅H₂₁O₆", "other_starts_relaxed_by_dft_lie_higher_by_eV": [0.09, 0.33], "bonded_neighbours_Å": {"Ir76": "O83 2.00, O77 2.01, O91 2.02, O111 2.06, Ir68 2.56"}, "bonds_that_tie_it_to_the_surface_Å": {"Ir76": [2.56]}, "ligands'_bonds_to_metal_atoms_Å": ["acac: O77–Ir76 2.01, C80–Ir69 2.24, O83–Ir76 2.00", "acac: O91–Ir67 2.25, O91–Ir76 2.02, C92–Ir72 2.16, C94–Ir71 2.06, O97–Ir66 2.12", "acac: O105–Ir59 2.13, C108–Ir58 2.09, C109–Ir62 2.19, O111–Ir63 2.05, O111–Ir76 2.06"], "rise_from_its_starting_place_Å": 0.53, "bader_charges_e": {"Ir76": 1.02, "O77": -1.15, "O83": -1.15, "O91": -1.02, "O97": -1.15, "O105": -1.14, "O111": -1.03, "sum over the ligands": -2.05}, "work_function_eV": 3.51, "d_band_centres_from_the_fermi_level_eV": {"Ir76": -1.59}, "dipole_e_Å": 1.75, "positions_Å": "Ir58 6.75 2.31 10.35; Ir59 9.49 2.33 10.37; Ir62 5.50 4.65 10.50; Ir63 8.16 4.71 10.25; Ir66 4.06 7.05 10.39; Ir67 6.80 7.06 10.33; Ir68 9.50 7.03 10.33; Ir69 12.21 7.03 10.45; Ir71 5.40 9.43 10.30; Ir72 8.07 9.42 10.46; Ir76 8.97 6.51 12.79; O77 10.51 5.27 13.17; C78 11.74 5.57 13.07; C79 12.71 4.54 13.52; C80 12.22 6.89 12.69; C81 11.45 8.01 13.18; C82 12.17 9.23 13.66; O83 10.20 7.99 13.36; H84 12.91 4.72 14.59; H85 13.66 4.62 12.98; H86 12.30 3.54 13.40; H87 13.29 7.00 12.89; H88 13.11 9.37 13.12; H89 12.39 9.09 14.73; H90 11.54 10.12 13.54; O91 7.27 7.54 12.47; C92 7.22 8.97 12.40; C93 7.91 9.70 13.53; C94 5.71 9.30 12.34; C95 4.85 8.31 13.03; C96 4.72 8.40 14.52; O97 4.22 7.39 12.48; H98 8.99 9.68 13.45; H99 7.63 9.27 14.50; H100 7.59 10.75 13.50; H101 5.56 10.27 12.82; H102 4.01 7.67 14.90; H103 4.41 9.42 14.80; H104 5.70 8.23 14.97; O105 9.15 2.30 12.47; C106 8.04 2.35 13.03; C107 7.99 1.91 14.46; C108 6.77 2.78 12.39; C109 6.55 4.31 12.40; C110 5.87 4.85 13.63; O111 7.89 4.84 12.28; H112 7.45 0.96 14.49; H113 9.00 1.77 14.86; H114 7.43 2.62 15.07; H115 5.93 2.31 12.91; H116 6.45 4.61 14.53; H117 5.78 5.93 13.56; H118 4.87 4.43 13.72"}, {"state": "Hacac", "formula": "C₅H₈O₂", "bonded_neighbours_Å": {"H1": "O8 1.03"}, "bader_charges_e": {"H1": 0.65, "O8": -1.2}}, {"state": "H₂", "formula": "H₂", "bonded_neighbours_Å": {"H1": "H2 0.74"}, "bader_charges_e": {"H1": 0.0, "H2": 0.0}}, {"state": "the surface without its Ir atom", "formula": "Ir₇₅", "work_function_eV": 5.44, "dipole_e_Å": 0.0}, {"state": "Ir(acac)₃", "formula": "IrC₁₅H₂₁O₆", "bonded_neighbours_Å": {"Ir1": "O16 2.00, O30 2.00, O22 2.00, O8 2.00, O2 2.00, O36 2.00"}, "bader_charges_e": {"Ir1": 1.67, "O2": -1.14, "O8": -1.14, "O16": -1.14, "O22": -1.14, "O30": -1.14, "O36": -1.14}, "homo_lumo_gap_eV": {"r²SCAN+rVV10": 2.83}, "positions_Å": "Ir1 10.67 9.79 10.76; O2 11.45 11.02 9.38; C3 11.74 10.61 8.21; C4 12.31 11.68 7.32; C5 11.58 9.31 7.71; C6 11.08 8.20 8.38; C7 10.99 6.88 7.67; O8 10.66 8.16 9.59; H9 12.52 11.31 6.32; H10 13.22 12.07 7.76; H11 11.60 12.51 7.26; H12 11.89 9.15 6.69; H13 9.94 6.56 7.63; H14 11.52 6.12 8.24; H15 11.39 6.93 6.66; O16 8.83 10.18 10.07; C17 8.15 11.17 10.49; C18 6.80 11.29 9.86; C19 8.55 12.10 11.46; C20 9.76 12.14 12.16; C21 10.00 13.23 13.16; O22 10.74 11.33 12.03; H23 6.24 12.15 10.23; H24 6.22 10.38 10.05; H25 6.91 11.38 8.78; H26 7.83 12.87 11.70; H27 9.13 13.87 13.30; H28 10.84 13.85 12.82; H29 10.29 12.80 14.11; O30 9.80 8.66 12.16; C31 10.48 8.01 13.02; C32 9.65 7.23 13.99; C33 11.88 7.95 13.10; C34 12.81 8.60 12.28; C35 14.28 8.42 12.54; O36 12.55 9.38 11.30; H37 10.26 6.70 14.72; H38 9.04 6.51 13.45; H39 8.97 7.90 14.51; H40 12.28 7.33 13.89; H41 14.76 8.07 11.63; H42 14.47 7.72 13.35; H43 14.72 9.38 12.79"}]}, "run_times": ["r²SCAN+rVV10 relaxation in our DFT code, with the learned potential PET-MAD choosing the steps, 9 runs (76 to 118 atoms): 741 to 2,395 s each on 32 vCPUs (AMD EPYC, AMD EPYC 9755, Intel Xeon).", "r²SCAN+rVV10 single point in our DFT code, with a search for lower electronic states, 9 runs (76 to 118 atoms): 766 to 2,318 s each on 32 vCPUs (AMD EPYC, AMD EPYC 9755, Intel Xeon).", "rev-vdW-DF2 single point in our DFT code, with a search for lower electronic states, 3 runs (76 to 118 atoms): 427 to 665 s each on 32 vCPUs (AMD EPYC, AMD EPYC 9755).", "RPBE single point in our DFT code, with a search for lower electronic states (76 atoms): 606 s on 32 vCPUs (Intel Xeon).", "search for low forms with the learned potential PET-MAD and D3(BJ), 4 runs (75 to 118 atoms): 1,836 to 7,005 s each on 16 vCPUs (AMD EPYC).", "anneals by molecular dynamics, and relaxations with a learned potential, and not DFT, 3 runs (75 to 118 atoms): 46 to 124 s each on one shared H100.", "a run of our DFT code that needed more memory, 2 runs (104 to 118 atoms): 1,210 to 2,090 s each on 16 vCPUs (AMD EPYC, AMD EPYC 9755).", "RPBE single point in our DFT code, with a search for lower electronic states, 3 runs (75 to 118 atoms): 680 to 1,715 s each on 16 vCPUs (AMD EPYC, AMD EPYC 9755).", "search for a molecule's low forms with the learned potential OrbMol-v2, 3 runs (2 to 43 atoms): 16 to 993 s each on 8 vCPUs (AMD EPYC).", "r²SCAN+rVV10 relaxation of a molecule in our DFT code, with the learned potential OrbMol-v2 choosing the steps, 3 runs (2 to 43 atoms): 10 to 133 s each on 16 vCPUs (AMD EPYC).", "r²SCAN+rVV10 single point of a molecule in our DFT code, with a search for lower electronic states, 2 runs (2 to 15 atoms): 37 to 48 s each on 8 vCPUs (AMD EPYC).", "rev-vdW-DF2 single point of a molecule in our DFT code, with a search for lower electronic states, 2 runs (2 to 15 atoms): 16 to 30 s each on 8 vCPUs (AMD EPYC).", "RPBE single point of a molecule in our DFT code, with a search for lower electronic states, 2 runs (2 to 15 atoms): 8 to 18 s each on 8 vCPUs (AMD EPYC).", "r²SCAN+rVV10 relaxation in our DFT code, with the learned potential PET-MAD choosing the steps (75 atoms): 229 s on 16 vCPUs (AMD EPYC).", "r²SCAN+rVV10 single point in our DFT code, with a search for lower electronic states (75 atoms): 2,100 s on 16 vCPUs (AMD EPYC).", "rev-vdW-DF2 single point in our DFT code, with a search for lower electronic states (75 atoms): 923 s on 16 vCPUs (AMD EPYC).", "r²SCAN+rVV10 single point of a molecule in our DFT code, with a search for lower electronic states (43 atoms): 149 s on 16 vCPUs (AMD EPYC).", "rev-vdW-DF2 single point of a molecule in our DFT code, with a search for lower electronic states (43 atoms): 105 s on 16 vCPUs (Intel Xeon).", "RPBE single point of a molecule in our DFT code, with a search for lower electronic states (43 atoms): 47 s on 16 vCPUs (AMD EPYC).", "r²SCAN+rVV10 single point of the bulk crystal in our DFT code, with a search for lower electronic states (1 atoms): 9 s on 16 vCPUs (AMD EPYC).", "rev-vdW-DF2 single point of the bulk crystal in our DFT code, with a search for lower electronic states (1 atoms): 8 s on 16 vCPUs (AMD EPYC).", "RPBE single point of the bulk crystal in our DFT code, with a search for lower electronic states (1 atoms): 6 s on 16 vCPUs (AMD EPYC)."]}